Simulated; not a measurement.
{"series": "C–S pairs in conductors", "what_changes": "the host", "about": "These values are gathered from the members' own records, and the series may have further members that aren't given here. A pair of members is compared in the methods that have both. The methods disagree on it if two put it in opposite orders, each by more than any stated margin, and it's otherwise too close to tell if one is within that margin. Signs are counted likewise. A percentage is null where the mean size is within the margin. Agreement between methods doesn't show that they're right.", "quantities": [{"quantity": "the greatest binding energy among the forms calculated, positive where the two attract, in eV", "methods_and_checks": ["Plane-wave PAW DFT in VASP 6.6.1, at 0 K and with no zero-point energy, in one periodic supercell of the ideal crystal. The learned potential PET-MAD proposed starts, and r²SCAN relaxed them. PBEsol and RPBE are single points on those structures, scaled to each one's own volume, and might themselves prefer others. All three share r²SCAN's corrections for a denser k-mesh and for elastic images. Against five measured pairs of substitutional metals in Cu and Ag, r²SCAN's mean error is 0.03 eV (29%), and it missed our mark on their differences, so close members may be out of order. It binds six measured pairs with interstitial guests in Nb and Ta 8 to 80% too weakly, which met our mark for two interstitials, and missed it for an interstitial with a substitutional guest. Compounds haven't been checked. In three tests in Al and Cu, a larger cell moved r²SCAN's values by 0.001 to 0.08 eV (2 to 60%)."], "members": [{"member": "Cu, with C (between the sites) and S (in place of Cu)", "note": "r²SCAN's are 3.43 Å apart. Its own record lists doubts.", "r²SCAN": 0.095, "PBEsol": 0.065, "RPBE": 0.11}, {"member": "Mo, with C (between the sites) and S (in place of Mo)", "note": "r²SCAN's are 1.77 Å apart. Its own record lists doubts.", "r²SCAN": 0.941, "PBEsol": 0.971, "RPBE": 0.787}, {"member": "Ru, with C (between the sites) and S (in place of Ru)", "note": "r²SCAN's are 1.77 Å apart. Its own record lists doubts.", "r²SCAN": 0.586, "PBEsol": 0.645, "RPBE": 0.462}], "agreement": {"margin": 0.02, "all methods": {"on_each_member's_sign": {"agree": 3, "disagree": 0}, "on_each_pair's_order": {"agree": 3, "disagree": 0}}, "PBEsol against r²SCAN": {"on_each_member's_sign": {"agree": 3, "disagree": 0}, "on_each_pair's_order": {"agree": 3, "disagree": 0}, "mean_difference": 0.0197, "mean_absolute_difference_as_percent_of_the_mean_size": 7.3, "mean_absolute_difference_in_changes_between_members_as_percent_of_their_mean_size": 10.5}, "RPBE against r²SCAN": {"on_each_member's_sign": {"agree": 3, "disagree": 0}, "on_each_pair's_order": {"agree": 3, "disagree": 0}, "mean_difference": -0.0877, "mean_absolute_difference_as_percent_of_the_mean_size": 18.1, "mean_absolute_difference_in_changes_between_members_as_percent_of_their_mean_size": 20.0}}}, {"quantity": "the binding energy of the closest form calculated (r²SCAN's lowest of any within 0.15 Å of the least distance), positive where the two attract, in eV", "methods_and_checks": ["Plane-wave PAW DFT in VASP 6.6.1, at 0 K and with no zero-point energy, in one periodic supercell of the ideal crystal. The learned potential PET-MAD proposed starts, and r²SCAN relaxed them. PBEsol and RPBE are single points on those structures, scaled to each one's own volume, and might themselves prefer others. All three share r²SCAN's corrections for a denser k-mesh and for elastic images. Against five measured pairs of substitutional metals in Cu and Ag, r²SCAN's mean error is 0.03 eV (29%), and it missed our mark on their differences, so close members may be out of order. It binds six measured pairs with interstitial guests in Nb and Ta 8 to 80% too weakly, which met our mark for two interstitials, and missed it for an interstitial with a substitutional guest. Compounds haven't been checked. In three tests in Al and Cu, a larger cell moved r²SCAN's values by 0.001 to 0.08 eV (2 to 60%)."], "members": [{"member": "Cu, with C (between the sites) and S (in place of Cu)", "note": "r²SCAN's are 1.75 Å apart. Its own record lists doubts.", "r²SCAN": 0.005, "PBEsol": 0.033, "RPBE": -0.025}, {"member": "Mo, with C (between the sites) and S (in place of Mo)", "note": "r²SCAN's are 1.77 Å apart. Its own record lists doubts.", "r²SCAN": 0.941, "PBEsol": 0.971, "RPBE": 0.787}, {"member": "Ru, with C (between the sites) and S (in place of Ru)", "note": "r²SCAN's are 1.77 Å apart. Its own record lists doubts.", "r²SCAN": 0.586, "PBEsol": 0.645, "RPBE": 0.46}], "agreement": {"margin": 0.02, "all methods": {"on_each_member's_sign": {"agree": 2, "disagree": 1}, "on_each_pair's_order": {"agree": 3, "disagree": 0}}, "PBEsol against r²SCAN": {"on_each_member's_sign": {"agree": 2, "disagree": 0, "too_close_to_tell": 1}, "on_each_pair's_order": {"agree": 3, "disagree": 0}, "mean_difference": 0.039, "mean_absolute_difference_as_percent_of_the_mean_size": 7.6, "mean_absolute_difference_in_changes_between_members_as_percent_of_their_mean_size": 3.3}, "RPBE against r²SCAN": {"on_each_member's_sign": {"agree": 2, "disagree": 0, "too_close_to_tell": 1}, "on_each_pair's_order": {"agree": 3, "disagree": 0}, "mean_difference": -0.103, "mean_absolute_difference_as_percent_of_the_mean_size": 20.2, "mean_absolute_difference_in_changes_between_members_as_percent_of_their_mean_size": 13.2}}}]}